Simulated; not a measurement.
{"property": "adsorption energy", "adsorbate": "SiH3(NEt2)", "adsorbate_name": "(diethylamino)silane", "adsorbate_formula": "C4H13NSi", "surface": "bare Ir(111)", "series": ["Adsorption of the monoaminosilanes on bare Ir(111), changing the amino group", "Adsorption of SiH3(NEt2) on the close-packed faces of bare metals, changing the metal"], "definition": "The energy of the slab with one adsorbate, less those of the relaxed clean slab and the free adsorbate, so that a negative one means binding. It has no zero-point, thermal or spin–orbit term.", "method": "Plane-wave PAW DFT, with a dipole correction and Gaussian smearing of 0.2 eV, extrapolated to none. r²SCAN+rVV10 relaxed the slabs at a cutoff of 570 eV with a shifted 2×2 mesh, and their energies are single points with a shifted 3×3 mesh. rev-vdW-DF2 and vdW-DF2 each relaxed the lowest structure and its references again, with no search of its own (so a looser form may be lower in it) and with the slab scaled to its own lattice, at 510 eV (570 for vdW-DF2). The free adsorbate is in a box, at Γ with 0.01 eV of smearing, relaxed from a conformer that the learned potential OrbMol chose. The DFT code's cutoffs are the middle of a smooth edge, and its single points have its search for lower electronic states. The slab's runs have no spin.", "slab": "The slab was cut from the bulk crystal, with 4 atomic layers. The lowest 2 are held at the bulk's places. Its cell has 64 Ir, and one adsorbate on one side, which is 0.98 per nm².", "search": "The learned potential PET-MAD with D3 and another learned potential proposed poses from 240 starts and 48 further moves. DFT took a few steps in 12 trials, and went on to relax 10. The search was for the whole molecule, and didn't look for its reactions, whose products may lie much lower. Starts were put in contact, so a barrier may lie between the gas and a structure here.", "known_errors": "Against 21 measured energies of atoms, CH₃, CO and NO on late transition metals, most at a higher coverage than ours, r²SCAN+rVV10 failed our check. It missed them by 0.55 eV on average (23% of their mean), always binding too strongly, and changes between like cases by 0.14 eV (38%). The other methods' errors in the energies were 20% in rev-vdW-DF2, 8% in vdW-DF2 and 8% in RPBE. For CO and NO alone r²SCAN+rVV10's error was 51%, and it put CO on another site on 4 of 5 metals where it is measured on top. None of those adsorbates had Si. Against the RPA on its own structures, on Cu, Ru, Mo and TiN, r²SCAN+rVV10 bound molecules more strongly by 0.42 eV on average (44%, in 38 cases), and atoms and radicals by 0.45 eV (12%, in 17). rev-vdW-DF2 did so by 21% and 13%. In 70 random cases, two searches that were at least as thorough as this one differed by over 0.05 eV in five (by up to 1.2 eV, or about 50%), and in a sixth only one of them found a minimum with the molecule whole. So a lower structure is missed in a few per cent or more. In 25 cases, 1.3 to 2 times the area moved the energy by 0.02 eV on average (1%), and 0.19 at most. On ten metallic faces two more held layers moved CO's and O's energies by 0.06 eV on average (2%), and by 0.13 at most. ", "outcome": "No start stayed whole when DFT relaxed it, even one that began with no bond to the surface, so there is no value for the whole adsorbate. The rest is for the lowest product of those starts or of the same at other sites, which needn't be the lowest that there is.", "energy_of_that_product_eV": {"r²SCAN+rVV10": -4.36, "rev-vdW-DF2": -3.76}, "in_r²SCAN+rVV10": {"geometry": {"about": "A bond here is a distance within 0.4 Å of the sum of two covalent radii, or 0.3 Å with H.", "binding": "It is split into C4H10NSi (bonded to the surface's Ir) and 3 × H (bonded to the surface's Ir). Within the adsorbate 3 Si–H bonds opened.", "bonds_to_the_surface": {"adsorbate Si (which had bonds to 3 H and 1 N) to surface Ir": {"ang": [2.29, 2.3, 2.36], "bond_index_ICOBI": [0.63, 0.6, 0.46]}, "adsorbate H (which had bonds to 1 Si) to surface Ir": {"ang": [1.59, 1.79, 1.79, 1.92, 1.93, 1.94, 1.95], "bond_index_ICOBI": [0.53, 0.28, 0.27, 0.2, 0.2, 0.19, 0.18]}}, "height_of_its_lowest_Si_over_the_outermost_Ir_ang": 1.75, "its_most_changed_bonds_free_and_adsorbed_ang": {"Si–N": [[1.716, 1.686]], "C–N": [[1.46, 1.47], [1.459, 1.464]]}, "largest_move_in_the_slab_but_for_H_ang": {"Ir": 0.2}, "shortest_distance_to_its_periodic_images_ang": 4.81}, "rVV10's_term_within_the_whole_eV": -0.65, "bader_charges_e": {"net_on_the_adsorbate's_atoms": 1.19, "at_its_closest_bonds_before_and_after": {"adsorbate Si (which had bonds to 3 H and 1 N)": [2.9, 2.28], "adsorbate H (which had bonds to 1 Si)": [-0.7, -0.07], "surface Ir": [-0.07, -0.51]}}, "dipole_of_the_free_adsorbate_debye": 1.23, "work_function_clean_and_covered_eV": [5.63, 4.32], "d_band_centre_of_the_clean_site_from_the_fermi_level_eV": {"Ir": -2.32}, "structure": {"about": "In Å, from the slab's nearest atom, with z along the outward normal.", "cell_ang": [[10.844, 0.0, 0.0], [-5.422, 9.391, 0.0], [0.0, 0.0, 28.0]], "adsorbate": ["Si -1.52 0.86 1.60", "H -1.43 3.94 0.90", "H -4.13 -0.74 0.90", "H 0.43 -0.31 1.50", "C -2.12 -1.60 3.98", "C -2.60 -0.16 3.86", "N -1.59 0.75 3.28", "C -0.56 1.20 4.21", "C 0.35 2.27 3.62", "H -2.88 -2.22 4.45", "H -1.21 -1.67 4.59", "H -1.90 -2.02 3.00", "H -3.49 -0.13 3.23", "H -2.88 0.25 4.83", "H 0.04 0.35 4.54", "H -1.07 1.60 5.09", "H -0.23 3.14 3.29", "H 1.06 2.60 4.38", "H 0.92 1.90 2.77"], "nearest_atoms_of_the_slab": ["Ir 0.00 0.00 0.00", "Ir -2.83 0.02 -0.08", "Ir -1.43 2.44 -0.08", "Ir -4.15 -2.35 -0.16", "Ir -0.05 4.76 -0.16", "Ir -2.82 4.77 -0.17", "Ir -5.54 0.06 -0.17", "Ir 1.29 -2.33 -0.19", "Ir 2.66 0.04 -0.19", "Ir 1.32 2.41 -0.19", "Ir -1.43 -2.35 -0.19", "Ir -6.87 -2.30 -0.19", "Ir -4.19 2.42 -0.19", "Ir -2.78 -1.51 -2.35", "Ir -2.78 3.16 -2.35", "Ir -0.08 3.16 -2.35", "Ir -4.13 0.83 -2.35", "Ir -5.50 -1.52 -2.36", "Ir -1.43 5.52 -2.36"]}}, "as_the_other_functionals_relaxed_it": {"rev-vdW-DF2": {"lattice_longer_by_percent": 0.6, "bond_from_its_Si_to_Ir_ang": 2.31}, "vdW-DF2": {"lattice_longer_by_percent": 4.0, "bond_from_its_Si_to_Ir_ang": 2.34}}, "orbital_levels_from_the_vacuum_eV": {"about": "An empty level within 1.2 eV of the vacuum is left out.", "r²SCAN+rVV10": {"free_adsorbate": {"highest_filled": -5.28}}}, "runs_below": "They are those on the slab with its adsorbate, and any that ran out of memory. The references' had like inputs, and are left out with their warnings. The first steps were stopped after six on purpose, which the DFT code can call a failure.", "run_times": ["relaxations with a learned potential, and not DFT (83 atoms): 32 s on one shared H100.", "search for poses with the learned potential PET-MAD-S 1.6.0 and D3 (83 atoms): 1,043 s on 16 vCPUs (Intel Xeon).", "r²SCAN+rVV10 first steps from several poses in the DFT code, 3 runs (83 atoms): 1,011 to 1,814 s each on 8 vCPUs (AMD EPYC, Intel Xeon).", "r²SCAN+rVV10 relaxation, 10 runs (83 atoms): 160 to 2,732 s each on 8 vCPUs (AMD EPYC, Intel Xeon).", "r²SCAN+rVV10 single point, 2 runs (83 atoms): 408 to 756 s each on 8 vCPUs (AMD EPYC).", "rev-vdW-DF2 relaxation (83 atoms): 626 s on 8 vCPUs (Intel Xeon).", "rev-vdW-DF2 single point (83 atoms): 114 s on 8 vCPUs (AMD EPYC).", "vdW-DF2 relaxation (83 atoms): 1,693 s on 8 vCPUs (Intel Xeon).", "vdW-DF2 single point (83 atoms): 111 s on 8 vCPUs (AMD EPYC)."]}